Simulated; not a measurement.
{"formula": "SrIn2SnCl6", "space_group": "R3", "property": "effective masses", "method": {"name": "r²SCAN+rVV10 without spin–orbit coupling or phonons, as the bare bands' conductivity masses, averaged over each edge's carriers at 300 K", "program": "The DFT code and BoltzTraP2 26.3.1", "known_error": "In our tests against HSE06 with spin–orbit coupling, r²SCAN's mean masses were 8% off for the electrons of 12 semiconductors and 13% off for the holes of nine, which were mostly too light."}, "notes": ["A carrier's mass is the harmonic mean over directions.", "The distance to the next band is the least at one k-point, among the states within 0.1 eV of the edge.", "Spin–orbit coupling on its heavy atoms can change the masses markedly.", "Coordinates of k are in the reciprocal axes of the conventional cell.", "The remaining notes are on the crystal's structure and ground state.", "The gap of a halide in r²SCAN+rVV10 is typically 25 to 35% too narrow, by our tests."], "caution": "The crystal's structure or ground state is in some doubt; see the notes after the results.", "structure": {"cell": {"a": 7.995, "c": 15.797}, "sites": [["Sr", "3a", 0, 0, 0], ["In", "3a", 0, 0, 0.2579], ["In", "3a", 0, 0, 0.7559], ["Sn", "3a", 0, 0, 0.5014], ["Cl", "9b", 0.06, 0.4196, 0.7929], ["Cl", "9b", 0.0574, 0.6211, 0.2834]], "relaxed_in": "r²SCAN+rVV10", "starting_structure": "a calculated one from the Alexandria database"}, "values": {"electron_mass_mₑ": 1.7, "electron_masses_by_direction_mₑ": {"in the ab plane": 4.9, "along c": 0.72}, "electron_density_of_states_mass_mₑ": 2.7, "effective_density_of_conduction_states_at_300_K_per_cm3": 1.1e+20, "conduction_bottom_at": "zone-boundary point k = (0, 0, 1.5)", "distance_to_the_next_conduction_band_eV": 0.45, "hole_mass_mₑ": 1.6, "hole_masses_by_direction_mₑ": {"in the ab plane": 1.9, "along c": 1.2}, "hole_density_of_states_mass_mₑ": 1.5, "effective_density_of_valence_states_at_300_K_per_cm3": 4.6e+19, "valence_top_at": "zone-boundary point k = (0, 0, 1.5)", "distance_to_the_next_valence_band_eV": 0.1}, "ground_state": {"method": "r²SCAN+rVV10", "program": "dft", "energy_above_hull_meV_per_atom": 88, "magnetic_order": "none"}, "notes_on_the_results": {"notes": ["The remaining notes are on the crystal's structure and ground state.", "The crystal's relaxation moved far from the starting structure."]}, "run_times": {"this_property": ["r²SCAN+rVV10 single point with band energies, 5 runs (10 atoms, 50 k-points): from 9 s (bands at 40 k-points) to 40 s (bands at 320 k-points) on 16 vCPUs, summing to 2.2 min.", "BoltzTraP2, band interpolation and Boltzmann transport (10 atoms, 3 bands, 493 irreducible k-points): 5 s on 4 vCPUs (AMD EPYC).", "Together these used 36 vCPU-minutes."]}}